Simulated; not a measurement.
{"formula": "LaOCl", "space_group": "P4/nmm", "property": "relaxed structure and ground state", "method": {"name": "r²SCAN0", "program": "dft", "in_general": "The crystal is relaxed with density functional theory in a plane-wave PAW code, using r²SCAN0, a hybrid of r²SCAN with a quarter of exact exchange, with spin. DFT starts from a learned potential's guess (PET-MAD or PET-OMat) where that lies near the starting structure, and from the starting structure too where the guess goes far. A few collinear magnetic orders are tried wherever a moment survives, and the relaxation keeps the starting symmetry unless such an order lowers it. All this is at 0 K, for perfectly ordered crystals, without zero-point energy, spin–orbit coupling, a Hubbard U or long-range dispersion forces. Here r²SCAN relaxes each crystal first and searches its magnetic orders. r²SCAN0 then relaxes it again on a coarser k-mesh, and its energy is corrected to the usual mesh by the change that r²SCAN shows between the two. In HSE06, where we tested it, that leaves an error of about 2 meV per atom in an insulator, and up to 20 in a metal. Where both functionals give a crystal no moments and a gap of over 0.15 eV, and r²SCAN shows that the coarser mesh displaces its structure, that is corrected in the same way."}, "structure": {"origin_choice": 2, "cell": {"a": 4.11, "c": 6.92}, "sites": [["La", "2c", 0.25, 0.25, 0.1737], ["O", "2a", 0.75, 0.25, 0], ["Cl", "2c", 0.25, 0.25, 0.6313]], "relaxed_in": "r²SCAN0", "starting_structure": "a measured one from the Crystallography Open Database", "before_relaxation": {"space_group": "P4/nmm", "origin_choice": 2, "cell": {"a": 4.12, "c": 6.883}, "sites": [["La", "2c", 0.25, 0.25, 0.1756], ["O", "2a", 0.75, 0.25, 0], ["Cl", "2c", 0.25, 0.25, 0.6299]]}}, "values": {"volume_Å3_per_atom": 19.48, "density_g_per_cm3": 5.41, "formation_energy_eV_per_atom": -3.6, "band_gap_eV": 6.79, "least_direct_gap_eV": 6.79, "magnetic_order": "none"}, "measured": ["Measured at 293 K: a = 4.120 Å and c = 6.883 Å (Maslen et al., Acta Crystallographica B, 1996; COD 2101549). The relaxed volume is 0.1% larger. In the measured cell, the relaxed fractional coordinates put every atom within 0.02 Å of its measured place."], "notes_on_the_results": {"notes": ["Relaxed LaOCl: space group P4/nmm, 6 atoms in the primitive cell, 19.48 Å³ per atom, 5.41 g/cm³", "Neighbours: La has 4 O at 2.38 Å and 5 Cl (1 at 3.17 and 4 at 3.20 Å) [1 more Cl at 3.75 Å]. O has 4 La at 2.38 Å. Cl has 5 La (1 at 3.17 and 4 at 3.20 Å). The shortest La–La distance is 3.77 Å.", "Formation energy: −3.600 eV per atom, from double hcp La (space group P6_3/mmc), O₂ molecules and Cl₂ molecules.", "Magnetism: no moments.", "r²SCAN had relaxed the crystal to 19.64 Å³ per atom.", "Band gap (r²SCAN0): 6.79 eV, direct, at Γ. On this structure r²SCAN's gap is 4.60 eV, and direct."]}, "run_times": {"this_calculation": ["r²SCAN single point, 4 runs (6 atoms): from 4 s (32 k-points) to 6 s (384 k-points) on 4 vCPUs (AMD EPYC), summing to 21 s.", "r²SCAN relaxation (6 atoms, 72 k-points, 6 steps): 10 s on 4 vCPUs (AMD EPYC).", "r²SCAN0 relaxation (6 atoms, 32 k-points, 5 steps): 16 s on 16 vCPUs (Intel Xeon).", "r²SCAN single point with band energies, 2 runs (6 atoms, 72 k-points): 4 s (bands at 10 k-points) and 5 s (bands at 63 k-points) on 4 vCPUs (AMD EPYC).", "r²SCAN0 single point with band energies (6 atoms, 75 k-points, bands at 1 k-point): 11 s on 16 vCPUs (Intel Xeon).", "Together these used 9.9 vCPU-minutes."]}}